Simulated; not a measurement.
{"formula": "K2Li3FeO4", "space_group": "P2_1/c", "property": "electric field gradients and quadrupole couplings", "method": {"name": "r²SCAN+U (U = 2.5 eV on Fe)", "program": "dft", "known_error": "In our tests on 74 crystals, none a known magnet or with a U, 83 quadrupole couplings lay typically 10% from the measured ones, but small ones can be far off, and in four salts with nearly degenerate d orbitals Fe's Mössbauer splittings were mostly 1.6 to 3 times too large."}, "notes": ["The gradients are for atoms at rest. Vzz is the tensor's principal value of largest size. A coupling is the size of eQVzz/h, for the isotope's tabulated quadrupole moment Q (Stone, IAEA, INDC(NDS)-0833, 2021). A site's number counts its element's sites in the structure's order.", "The gradients are those of the magnetic state, whose order, uneven filling of the orbitals or slight distortion can give a site a gradient or an asymmetry that the structure's symmetry forbids. Where it makes a site's atoms differ, the largest is given. An NQR line leaves out the hyperfine field of that order, which would split it.", "The remaining notes are on the crystal's structure and ground state.", "In our tests on oxides, the gap in r²SCAN with a U missed measured ones by 0.5 eV on average, and was about as often too wide as too narrow.", "r²SCAN+U can choose the wrong magnetic order, or give one to a crystal that really has none."], "caution": "Some of these results are doubtful; see the notes after them.", "structure": {"cell": {"a": 5.546, "b": 8.745, "c": 10.975, "beta": 111.3}, "sites": [["K", "4e", 0.2019, 0.007, 0.3605], ["K", "4e", 0.2182, 0.2257, 0.6081], ["Li", "4e", 0.1194, 0.7386, 0.7007], ["Li", "4e", 0.1256, 0.0079, 0.9286], ["Li", "4e", 0.404, 0.5349, 0.2967], ["Fe", "4e", 0.4001, 0.712, 0.563], ["O", "4e", 0.2426, 0.549, 0.6225], ["O", "4e", 0.2418, 0.1763, 0.8553], ["O", "4e", 0.265, 0.6895, 0.3791], ["O", "4e", 0.2803, 0.6063, 0.1154]], "relaxed_in": "r²SCAN+U (U = 2.5 eV on Fe)", "starting_structure": "a calculated one from the Materials Project"}, "values": {"sites": {"K1": {"Vzz_1e21_V_per_m2": 2.41, "asymmetry": 0.66, "isotope": "39K", "quadrupole_coupling_size_MHz": 3.52, "highest_NQR_line_MHz": 1.88}, "K2": {"Vzz_1e21_V_per_m2": -1.49, "asymmetry": 0.49, "isotope": "39K", "quadrupole_coupling_size_MHz": 2.17, "highest_NQR_line_MHz": 1.13}, "Li1": {"Vzz_1e21_V_per_m2": 0.27, "asymmetry": 0.59, "Vzz_axis": "at 80° to its shortest bond (to O)", "isotope": "7Li", "quadrupole_coupling_size_MHz": 0.259, "highest_NQR_line_MHz": 0.137}, "Li2": {"Vzz_1e21_V_per_m2": 0.17, "asymmetry": 0.31, "Vzz_axis": "at 82° to its shortest bond (to O)", "isotope": "7Li", "quadrupole_coupling_size_MHz": 0.164, "highest_NQR_line_MHz": 0.083}, "Li3": {"Vzz_1e21_V_per_m2": 0.27, "asymmetry": 0.27, "Vzz_axis": "at 73° to its shortest bond (to O)", "isotope": "7Li", "quadrupole_coupling_size_MHz": 0.257, "highest_NQR_line_MHz": 0.13}, "Fe": {"Vzz_1e21_V_per_m2": 3.63, "asymmetry": 0.31}, "O1": {"Vzz_1e21_V_per_m2": 2.55, "asymmetry": 0.42, "isotope": "17O", "quadrupole_coupling_size_MHz": 1.58, "highest_NQR_line_MHz": 0.458}, "O2": {"Vzz_1e21_V_per_m2": 2.49, "asymmetry": 0.99, "isotope": "17O", "quadrupole_coupling_size_MHz": 1.54, "highest_NQR_line_MHz": 0.409}, "O3": {"Vzz_1e21_V_per_m2": 2.49, "asymmetry": 0.73, "isotope": "17O", "quadrupole_coupling_size_MHz": 1.54, "highest_NQR_line_MHz": 0.427}, "O4": {"Vzz_1e21_V_per_m2": 2.48, "asymmetry": 0.55, "isotope": "17O", "quadrupole_coupling_size_MHz": 1.53, "highest_NQR_line_MHz": 0.437}}}, "ground_state": {"method": "r²SCAN+U", "program": "dft", "energy_above_hull_meV_per_atom": 0, "magnetic_order": "antiferromagnetic"}, "notes_on_the_results": {"notes": ["Where the asymmetry is near 1, Vzz's sign and axis say little."]}, "run_times": {"this_property": ["r²SCAN+U single point with electric field gradients (40 atoms, 84 k-points, spin-polarised): 75 s on 16 vCPUs (AMD EPYC)."]}}